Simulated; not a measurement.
{"formula": "LaPtGaAl2", "space_group": "I4mm", "property": "electric field gradients and quadrupole couplings", "method": {"name": "r²SCAN", "program": "dft", "known_error": "These runs use's own PAW data, which differ from the ground state's."}, "notes": ["The gradients are for atoms at rest. Vzz is the tensor's principal value of largest size. A coupling is the size of eQVzz/h, for the isotope's tabulated quadrupole moment Q (Stone, IAEA, INDC(NDS)-0833, 2021).", "Spin–orbit coupling is left out, which can move the gradients at and beside Pt. In our tests it moved some heavy elements' by next to nothing, and Bi's in Bi₂Se₃ by over half.", "We haven't compared a gradient at Pt with measurement, so the known error doesn't cover it."], "caution": "Some of these results are doubtful; see the notes after them.", "structure": {"cell": {"a": 4.298, "c": 10.862}, "sites": [["La", "2a", 0, 0, 0], ["Pt", "2a", 0, 0, 0.3553], ["Ga", "2a", 0, 0, 0.5883], ["Al", "4b", 0, 0.5, 0.2403]], "relaxed_in": "r²SCAN", "starting_structure": "a guess, made by putting other elements into another crystal's structure, and relaxing or resizing it with learned potentials"}, "values": {"sites": {"La": {"Vzz_1e21_V_per_m2": 8.21, "asymmetry": 0.0, "isotope": "139La", "quadrupole_coupling_size_MHz": 40.9, "highest_NQR_line_MHz": 8.76}, "Pt": {"Vzz_1e21_V_per_m2": -3.68, "asymmetry": 0.0, "Vzz_axis": "along c (towards a neighbouring Ga)"}, "Ga": {"Vzz_1e21_V_per_m2": -0.76, "asymmetry": 0.0, "isotope": "69Ga", "quadrupole_coupling_size_MHz": 3.15, "highest_NQR_line_MHz": 1.57}, "Al": {"Vzz_1e21_V_per_m2": 2.88, "asymmetry": 0.09, "isotope": "27Al", "quadrupole_coupling_size_MHz": 10.2, "highest_NQR_line_MHz": 3.06}}}, "ground_state": {"method": "r²SCAN", "program": "dft", "energy_above_hull_meV_per_atom": 0, "magnetic_order": "none"}, "notes_on_the_results": {"notes": ["By Löwdin's projections in the DFT code, Pt's d orbitals hold 9.03 electrons, and dxy + dx²−y² − (dxz + dyz)/2 − dz² is +0.03, with z along the axis of Vzz. These counts move charge from anions to cations, so they compare only between sites with like neighbours, and to about 0.03 electron. A positive imbalance makes Vzz more positive, but uneven p orbitals, which aren't counted, often outweigh it.", "The gradient at Pt is what is left of large parts that cancel.", "At La, Ga and Al, a coarser mesh of k-points may change the gradient by up to a quarter, or by 0.04 × 10²¹ V/m² where it is small."]}, "run_times": {"this_property": ["r²SCAN single point with electric field gradients (5 atoms, 4,000 k-points): 45 s on 4 vCPUs (Intel Xeon).", "r²SCAN single point with electric field gradients on a coarser k-mesh as a check (5 atoms, 1,944 k-points): 40 s on 4 vCPUs (Intel Xeon).", "r²SCAN single point (5 atoms, 864 k-points): 15 s on 4 vCPUs (AMD EPYC).", "Together these used 6.7 vCPU-minutes."]}}